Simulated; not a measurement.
{"formula": "Dy2O3", "space_group": "Ia-3", "property": "the band gap in LAK, TASK, mTASK or HLE17, semilocal stand-ins for a hybrid", "method": {"name": "a meta-GGA made for gaps, starting from the crystal as relaxed in r²SCAN", "program": "VASP 6.6.1", "settings": {"functional": "LAK"}, "run_in": "LAK", "in_general": "Each meta-GGA is self-consistent on the ground state's structure and magnetic order, without spin–orbit coupling. Against measured gaps, our mean signed errors for s–p semiconductors and for insulators over 4.5 eV were: TASK +0.1 and −0.5 eV, mTASK +0.4 and +0.5, LAK −0.2 and −2.4, HLE17 −0.3 and −1.7, and r²SCAN −0.6 and −2.5. All were low for oxides with empty d shells, and TASK averaged −0.7 in oxides and fluorides. VASP gives the levels, and our own scripts find the band edges. Any check in GPAW calls Libxc through a wrapper of our own for LAK and HLE17, and makes some of its PAW files afresh.", "caveats": ["Our PAW files hold the 4f electrons of Dy in the core, as those of a trivalent ion, so its 4f moments and levels are left out unless a method treats that shell by name."]}, "values": {"band_gap_in_LAK_in_eV": 4.59, "excess_of_the_least_direct_gap_over_the_band_gap_in_LAK_in_eV": 0.03}, "structure": {"cell": {"a": 10.598}, "sites": [["Dy", "8a", 0, 0, 0], ["Dy", "24d", 0.2825, 0, 0.25], ["O", "48e", 0.0986, 0.141, 0.6295]], "relaxed_in": "r²SCAN", "starting_structure": "a calculated one from the Materials Project"}, "notes_on_the_results": {"notes": ["Band gap in LAK, by VASP, on the structure that r²SCAN gave: 4.59 eV, indirect, from a point near k = (0.53, 0, 0) to Γ. The least direct gap is 4.62 eV, at Γ. Here k is in the reciprocal axes of the conventional cell.", "Band gap in r²SCAN itself, by our DFT code in the ground state: 4.50 eV, indirect, from a point near k = (0.5, 0, 0) to Γ."]}, "run_times": {"this_calculation": ["VASP, LAK ground state and band-edge search (40 atoms, 3×3×3 k-mesh): 17 min on 16 vCPUs (AMD EPYC)."]}}